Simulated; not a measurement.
{"formula": "Bi2Mo2O9", "space_group": "P2_1/c", "property": "the optical frequencies, with the atoms that move in each", "method": {"name": "lattice dynamics at Γ, starting from the crystal as relaxed in BLYP", "program": "our DFT code", "run_in": "BLYP", "as_run": ["Our DFT code calculated the vibrations at Γ by perturbation theory in BLYP, for the relaxed crystal."], "in_general": "The harmonic frequencies at the zone centre of the primitive cell are calculated in the ground state's own method and magnetic order, for a metal or an insulator. They leave out the longitudinal shift, anharmonicity and the rest of the zone, so they can't show that a crystal is stable. Against 15 or more crystals' measurements, r²SCAN's and HSE06's highest frequency was typically 2 or 3% off, more if soft. Our DFT code gives the force constants, or VASP the forces on displaced atoms, from which our own scripts take them. The scripts impose the crystal's symmetry and the acoustic sum rule, and find the modes."}, "notes": ["Our DFT code calculated the vibrations at Γ by perturbation theory in BLYP, for the relaxed crystal."], "structure": {"cell": {"a": 12.242, "b": 11.177, "c": 17.422, "beta": 134.53}, "sites": [["Bi", "4e", 0.003, 0.1261, 0.2411], ["Bi", "4e", 0.3418, 0.6117, 0.2533], ["Bi", "4e", 0.3412, 0.6301, 0.6077], ["Bi", "4e", 0.3654, 0.1206, 0.6004], ["Mo", "4e", 0.0035, 0.6267, 0.9212], ["Mo", "4e", 0.0098, 0.628, 0.5921], ["Mo", "4e", 0.325, 0.622, 0.9186], ["Mo", "4e", 0.3401, 0.1317, 0.9232], ["O", "4e", 0.0726, 0.2457, 0.6733], ["O", "4e", 0.0712, 0.5091, 0.895], ["O", "4e", 0.0802, 0.0049, 0.9007], ["O", "4e", 0.0956, 0.7412, 0.694], ["O", "4e", 0.1366, 0.1995, 0.0308], ["O", "4e", 0.1506, 0.0631, 0.6], ["O", "4e", 0.1589, 0.5706, 0.6028], ["O", "4e", 0.1687, 0.6814, 0.0569], ["O", "4e", 0.2077, 0.5124, 0.8154], ["O", "4e", 0.2169, 0.2523, 0.8935], ["O", "4e", 0.2185, 0.7455, 0.9054], ["O", "4e", 0.2329, 0.0102, 0.8305], ["O", "4e", 0.4182, 0.55, 0.0432], ["O", "4e", 0.4427, 0.0775, 0.0586], ["O", "4e", 0.4557, 0.6788, 0.9111], ["O", "4e", 0.4617, 0.1795, 0.9084], ["O", "4e", 0.4601, 0.7379, 0.7548], ["O", "4e", 0.4753, 0.0129, 0.7478]], "relaxed_in": "BLYP", "starting_structure": "a measured one from the Crystallography Open Database"}, "values": {"lowest_optical_vibration_at_Γ_in_cm⁻¹": 25, "highest_vibration_at_Γ_without_the_longitudinal_shift_in_cm⁻¹": 888}, "notes_on_the_results": {"notes": ["Optical vibrations at Γ in cm⁻¹, each with the element that has the largest share of its kinetic energy: 25 (90% Bi), 25 (80% Bi), 27 (85% Bi), 29 (70% Bi), 32 (93% Bi), 33 (61% Bi), 35 (66% Bi), 36 (84% Bi), 37 (83% Bi), 38 (73% Bi), 41 (75% Bi), 42 (52% Bi), 42 (57% Bi), 43 (64% Bi), 45 (61% Bi), 46 (44% Mo), 49 (54% Bi), 50 (62% Bi), 51 (71% Bi), 51 (58% Bi), 52 (62% Bi), 53 (56% Bi), 54 (84% Bi), 55 (64% Bi), 56 (76% Bi), 57 (60% Bi), 59 (65% Bi), 59 (64% Bi), 60 (39% Mo), 61 (45% Bi), 62 (77% Bi), 63 (54% Bi), 63 (59% Bi), 64 (55% Bi), 65 (38% Bi), 65 (46% Mo), 66 (59% Bi), 68 (49% Bi), 69 (36% Mo), 70 (43% Bi), 72 (49% Bi), 72 (48% Mo), 73 (53% Bi), 73 (44% Mo), 74 (58% Bi), 75 (42% Bi), 76 (69% Bi), 76 (34% O), 78 (39% O), 80 (50% Bi), 80 (41% Mo), 81 (43% Mo), 82 (59% Bi), 82 (43% Bi), 84 (43% Bi), 85 (45% Mo), 86 (38% Mo), 88 (46% Mo), 91 (61% Bi), 91 (39% O), 92 (40% Mo), 92 (37% Mo), 93 (62% Bi), 95 (49% Mo), 95 (52% Mo), 97 (53% O), 98 (49% Mo), 98 (45% Bi), 101 (56% O), 102 (40% Mo), 103 (50% O), 105 (40% Mo), 105 (43% Bi), 105 (38% Mo), 106 (37% O), 107 (46% O), 110 (38% Bi), 110 (48% O), 111 (49% O), 111 (47% O), 115 (42% O), 116 (44% O), 117 (47% O), 117 (48% Bi), 119 (41% O), 123 (57% O), 126 (42% Bi), 127 (42% Bi), 127 (46% O), 128 (68% O), 130 (38% Mo), 130 (46% O), 131 (54% O), 133 (50% O), 134 (63% O), 139 (66% O), 140 (42% O), 140 (63% O), 144 (56% O), 145 (74% O), 147 (62% O), 149 (88% O), 150 (79% O), 152 (69% O), 153 (77% O), 154 (79% O), 157 (76% O), 157 (89% O), 157 (82% O), 158 (69% O), 158 (85% O), 163 (91% O), 165 (84% O), 165 (82% O), 167 (91% O), 169 (80% O), 172 (88% O), 175 (86% O), 177 (86% O), 177 (93% O), 180 (82% O), 181 (82% O), 182 (88% O), 182 (90% O), 182 (90% O), 183 (91% O), 189 (89% O), 189 (92% O), 191 (91% O), 193 (85% O), 194 (89% O), 197 (83% O), 201 (80% O), 202 (89% O), 204 (87% O), 205 (80% O), 207 (92% O), 213 (94% O), 216 (89% O), 217 (88% O), 218 (87% O), 218 (88% O), 221 (87% O), 234 (92% O), 238 (91% O), 243 (88% O), 246 (88% O), 251 (87% O), 253 (90% O), 257 (86% O), 258 (87% O), 259 (89% O), 262 (87% O), 262 (86% O), 269 (90% O), 269 (87% O), 271 (93% O), 271 (89% O), 272 (84% O), 272 (95% O), 274 (92% O), 276 (90% O), 277 (93% O), 278 (97% O), 279 (84% O), 284 (91% O), 285 (99% O), 287 (86% O), 287 (96% O), 288 (89% O), 289 (93% O), 291 (84% O), 293 (97% O), 295 (94% O), 296 (94% O), 298 (97% O), 298 (97% O), 300 (93% O), 300 (89% O), 305 (91% O), 306 (92% O), 307 (95% O), 311 (96% O), 313 (98% O), 315 (90% O), 315 (96% O), 318 (93% O), 318 (97% O), 320 (97% O), 323 (94% O), 323 (97% O), 326 (97% O), 329 (96% O), 331 (92% O), 332 (94% O), 332 (92% O), 333 (95% O), 334 (94% O), 338 (92% O), 338 (97% O), 339 (91% O), 341 (92% O), 342 (96% O), 345 (95% O), 345 (94% O), 345 (95% O), 346 (96% O), 349 (93% O), 350 (93% O), 351 (93% O), 352 (93% O), 354 (95% O), 354 (97% O), 355 (92% O), 355 (92% O), 357 (94% O), 358 (97% O), 359 (96% O), 361 (91% O), 361 (86% O), 363 (96% O), 365 (92% O), 367 (91% O), 369 (91% O), 369 (90% O), 371 (87% O), 371 (91% O), 372 (89% O), 378 (89% O), 384 (99% O), 387 (97% O), 387 (98% O), 389 (97% O), 395 (98% O), 397 (97% O), 429 (92% O), 433 (92% O), 433 (92% O), 462 (93% O), 465 (94% O), 484 (94% O), 532 (98% O), 534 (98% O), 555 (97% O), 556 (97% O), 667 (77% O), 667 (76% O), 673 (76% O), 674 (78% O), 687 (75% O), 691 (77% O), 698 (75% O), 702 (77% O), 706 (78% O), 708 (77% O), 710 (78% O), 710 (78% O), 712 (78% O), 714 (77% O), 720 (78% O), 720 (79% O), 722 (78% O), 724 (79% O), 724 (79% O), 726 (77% O), 730 (77% O), 733 (77% O), 738 (77% O), 740 (78% O), 741 (77% O), 746 (78% O), 750 (78% O), 750 (80% O), 754 (78% O), 758 (79% O), 758 (80% O), 759 (80% O), 762 (80% O), 763 (79% O), 772 (82% O), 775 (82% O), 775 (81% O), 789 (81% O), 791 (82% O), 792 (82% O), 796 (85% O), 804 (87% O), 809 (86% O), 821 (86% O), 827 (90% O), 836 (92% O), 846 (94% O), 851 (94% O), 852 (98% O), 853 (97% O), 856 (98% O), 857 (98% O), 860 (93% O), 862 (97% O), 863 (92% O), 863 (96% O), 864 (95% O), 868 (91% O), 868 (91% O), 877 (89% O), 883 (91% O), 884 (91% O), 886 (89% O), 888 (87% O). In a polar crystal these are the transverse frequencies.", "Each element's frequency in cm⁻¹, if one of its atoms moved in every primitive cell, all in step, with the other atoms held, as a root mean square over sites and directions: Bi 104, Mo 380 and O 459. The root mean square of all the frequencies at Γ, with the three acoustic ones as zero, is 412 cm⁻¹."]}, "run_times": {"this_calculation": ["Our DFT code, BLYP DFPT Γ-point phonons with their ground state (104 atoms, 12 k-points): 37 min on 16 vCPUs (AMD EPYC)."]}}